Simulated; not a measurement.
{"formula": "GeO2", "space_group": "Pbcn", "property": "vacancy", "of": {"defect": "O vacancy", "charge": 0}, "method": {"name": "r²SCAN supercell, relaxed in a fixed cell", "program": "dft", "known_error": "In 25 pure metals the vacancy's energy was 0.3 eV from the measured one on average and up to 1.1 eV off, and O's in twelve oxides 0.8 eV and up to 1.9; no alloy or metallic compound was checked, and of magnetic compounds only two oxides, whose O vacancies were 0.3 and 0.9 eV too high."}, "notes": ["It is in a supercell of 96 atoms that repeats every 10.1 Å.", "In the compound the chemical potential of O is at most its element's, and wherever it is lower, the vacancy costs less by as much.", "Only the neutral defect was calculated, though in a crystal with a gap a charged one may cost less.", "The remaining notes are on the crystal's structure and ground state.", "The gap in r²SCAN is typically 20 to 30% too narrow, by our tests."], "structure": {"cell": {"a": 4.31, "b": 5.326, "c": 4.771}, "sites": [["Ge", "4c", 0, 0.1578, 0.25], ["O", "8d", 0.2319, 0.1133, 0.5794]], "relaxed_in": "r²SCAN", "starting_structure": "a calculated one from the Materials Project"}, "values": {"formation_energy_with_its_atom_put_in_its_element_eV": 4.93, "the_same_with_no_atom_moved_eV": 5.18, "element_as": "O₂ molecules", "change_of_net_moment_muB": 0.0}, "ground_state": {"method": "r²SCAN", "program": "dft", "energy_above_hull_meV_per_atom": 36, "magnetic_order": "none"}, "notes_on_the_results": {"notes": ["Relaxing moves the nearest atoms: 3 Ge by between 0.28 Å inwards and 0.13 Å outwards.", "The crystal's gap in r²SCAN is 2.81 eV, and the vacancy leaves 2.0 electrons in it, about 1.1 eV above the valence band.", "A learned potential (PET-OMat) gave DFT its first guess, and found no other low minimum by pushing the atoms around this vacancy.", "The remaining notes are on the crystal's structure and ground state.", "The crystal lies 36 meV per atom above another structure of this formula, one from the Materials Project in space group P4_2/mnm."]}, "run_times": {"this_property": ["The learned potential PET-OMat, relaxations of a supercell with a vacancy (95 atoms, 1 defect position): 72 s on 16 vCPUs (AMD EPYC).", "r²SCAN relaxation in a fixed cell, 2 runs (9 k-points): 42 s (96 atoms, 5 steps) and 86 s (95 atoms, 11 steps) on 16 vCPUs (AMD EPYC).", "r²SCAN single point, 4 runs (95 atoms): from 27 s (9 k-points) to 77 s (3×3×3 k-mesh) on 16 vCPUs (AMD EPYC), summing to 3.6 min.", "r²SCAN single point, 2 runs (12 atoms): 8 s (72 k-points) and 12 s (216 k-points) on 4 vCPUs (AMD EPYC).", "Together these used 1.9 vCPU-hours.", "Its runs, timed or not, include those on the perfect crystal, but not any shared ones behind its element's energy."]}}